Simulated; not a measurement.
{"formula": "YCr6Ge6", "space_group": "Amm2", "property": "surface energy and work function", "of": {"face": "(1 0 0)", "termination": "half a plane of YGe2, with 3 Cr at 2.08 Å beneath it as cut"}, "method": {"name": "r²SCAN on a slab", "program": "dft", "known_error": "In our r²SCAN tests on four faces of Fe and Ni, work functions were 0.25 to 1.0 eV too low, and Fe's mean surface energy matched measurement; other magnets' are untested."}, "notes": ["The slab was started in the crystal's magnetic order, and no other was tried at the face.", "The surface stress is rough: in our test on one face of a metal, it went from 0.8 to 1.9 N/m with the mesh and the thickness.", "The moments are sizes, for each element's outermost atoms, however deep those lie. Each is within a sphere whose radius is about 0.4 of its atom's shortest bond, so a change in that bond at the face changes the value by that alone.", "The cut leaves half of one plane on each side, and a face that ends in a whole plane can have very different values.", "The slab is bare and stoichiometric. A learned potential (PET-OMat) chose its cut and starting positions, from which r²SCAN relaxed it. A reconstruction may have been missed, and no other thickness was tried.", "The remaining notes are on the crystal's structure and ground state.", "r²SCAN can give a metal moments that are too large, or that the real one lacks, and can choose the wrong order.", "r²SCAN's large moments on Cr made several metals' volumes over 5% too large in our tests."], "caution": "The crystal's structure or ground state is in some doubt; see the notes after the results.", "structure": {"cell": {"a": 8.286, "b": 9.376, "c": 5.295}, "sites": [["Y", "2a", 0, 0, 0], ["Cr", "4c", 0.253, 0, 0.4798], ["Cr", "8f", 0.2508, 0.2437, 0.2621], ["Ge", "4c", 0.3473, 0, 0.9801], ["Ge", "4d", 0, 0.1619, 0.5073], ["Ge", "4e", 0.5, 0.1647, 0.5145]], "relaxed_in": "r²SCAN", "starting_structure": "a calculated one from the Materials Project", "slab": {"atoms": 52, "thickness_A": 16.6, "surface_cell": {"a": 5.29, "b": 9.38, "gamma": 90.0}}}, "values": {"surface_energy_J_per_m2": 1.53, "work_function_eV": 4.08, "tensile_surface_stress_averaged_over_directions_N_per_m": 0.3, "outer_atoms_move_out_from_slab_middle_A": {"Y": -0.05, "Ge": -0.07}, "moment_within_spheres_of_topmost_atoms_μB": {"Cr": {"least": 2.74, "greatest": 3.37}}, "their_moment_within_spheres_in_the_crystal_μB": {"Cr": 2.79}}, "ground_state": {"method": "r²SCAN", "program": "dft", "energy_above_hull_meV_per_atom": 0, "magnetic_order": "antiferromagnetic"}, "notes_on_the_results": {"notes": ["The cut breaks 24.2 Cr–Ge (2.57 to 2.63 Å), 12.1 Y–Cr (3.29 to 3.39 Å) and 12.1 Y–Ge (2.88 to 3.17 Å) bonds per nm², for the two new faces together.", "Another cut of this face gives 1.37 J/m², as the mean of its two sides.", "The remaining notes are on the crystal's structure and ground state.", "The crystal's relaxation began in space group P6/mmm with 13 atoms in the primitive cell, and didn't keep that symmetry.", "A non-collinear magnetic order, of which none was calculated, is likely to be lower."]}, "run_times": {"this_property": ["The learned potential PET-OMat, first guess at the structure, which DFT may not use (26 atoms): 10 s on 4 vCPUs (AMD EPYC).", "The learned potential PET-OMat, screening and relaxations of candidate slabs, 3 runs (at most 96 atoms): from 39 s (1 face) to 2.5 min (7 faces) on 16 vCPUs, summing to 4.3 min.", "r²SCAN relaxation in a fixed cell, 4 runs (spin-polarised, cell with vacuum): from 2.9 min (52 atoms, 28 k-points, 7 steps) to 6.2 min (52 atoms, 28 k-points, 8 steps) on 16 vCPUs (AMD EPYC), summing to 18 min.", "r²SCAN single point, 7 runs (spin-polarised): from 1.8 min (26 atoms, 539 k-points) to 6.5 min (78 atoms, 42 k-points, cell with vacuum) on 16 vCPUs (AMD EPYC), summing to 25 min.", "Together these used 13 vCPU-hours.", "These runs were for 4 cuts of its faces together."]}}